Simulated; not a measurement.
{"formula": "Ta3Sn", "space_group": "Pm-3n", "property": "shifts of the vibrations at Γ with pressure", "method": {"name": "harmonic modes at Γ, from force constants by perturbation theory in r²SCAN, in cells with 2% less and more volume, with the shape and atoms relaxed", "program": "The DFT code, with our own scripts for the modes and their slopes", "known_error": "In our only test on a metal, Sb, the slope was nearly twice the measured one, while in 14 insulators without moments, half of 62 measured slopes, all under 10 cm⁻¹ per GPa, were met within 0.4."}, "notes": ["A Grüneisen parameter is −d ln ν/d ln V, and a slope is that times the frequency over the bulk modulus, both at zero pressure and 0 K.", "In our tests, two codes' Grüneisen parameters differed by up to 0.15 for lines above 170 cm⁻¹, and mostly by up to 0.4 for those from 90 to 150, and none under 90 was compared. For a line near 90 cm⁻¹ that pressure softens fast, they were −5.9 and −4.4.", "The k-points can move a metal's low modes far: in our tests a denser mesh raised one by half in one metal, and made a large imaginary one real in another.", "The values leave out spin–orbit coupling."], "caution": "Some of these results are doubtful; see the notes after them.", "values": {"highest_mode_slope_cm-1_per_GPa": 1.0, "highest_mode_gruneisen_parameter": 0.94, "least_gruneisen_parameter_of_modes_from_50_cm-1": 0.56, "modes": [{"frequency_cm-1": 80, "symmetry": "T2u", "allowed_in": "neither Raman nor infrared", "gruneisen_parameter": 2.5, "slope_cm-1_per_GPa": 1.1, "kinetic_energy_and_motion": "Ta 71%, Sn 29%"}, {"frequency_cm-1": 83, "symmetry": "T1g", "allowed_in": "neither Raman nor infrared", "gruneisen_parameter": 1.0, "slope_cm-1_per_GPa": 0.5, "kinetic_energy_and_motion": "Ta 100%"}, {"frequency_cm-1": 93, "symmetry": "T2g", "allowed_in": "Raman", "gruneisen_parameter": 1.7, "slope_cm-1_per_GPa": 0.8, "kinetic_energy_and_motion": "Ta 100%"}, {"frequency_cm-1": 111, "symmetry": "T1u", "allowed_in": "infrared", "gruneisen_parameter": 1.4, "slope_cm-1_per_GPa": 0.8, "kinetic_energy_and_motion": "Ta 95%"}, {"frequency_cm-1": 177, "symmetry": "Eg", "allowed_in": "Raman", "gruneisen_parameter": 0.56, "slope_cm-1_per_GPa": 0.5, "kinetic_energy_and_motion": "Ta 100%"}, {"frequency_cm-1": 183, "symmetry": "T1u", "allowed_in": "infrared", "gruneisen_parameter": 1.75, "slope_cm-1_per_GPa": 1.7, "kinetic_energy_and_motion": "Sn 77%, Ta 23%"}, {"frequency_cm-1": 188, "symmetry": "T2u", "allowed_in": "neither Raman nor infrared", "gruneisen_parameter": 1.89, "slope_cm-1_per_GPa": 1.9, "kinetic_energy_and_motion": "Sn 71%, Ta 29%"}, {"frequency_cm-1": 203, "symmetry": "A2g", "allowed_in": "neither Raman nor infrared", "gruneisen_parameter": 0.94, "slope_cm-1_per_GPa": 1.0, "kinetic_energy_and_motion": "Ta 100%"}], "bulk_modulus_GPa": 191}, "structure": {"cell": {"a": 5.293}, "sites": [["Ta", "6c", 0.25, 0, 0.5], ["Sn", "2a", 0, 0, 0]], "relaxed_in": "r²SCAN", "starting_structure": "a measured one from the Crystallography Open Database"}, "ground_state": {"method": "r²SCAN", "program": "dft", "energy_above_hull_meV_per_atom": 0, "magnetic_order": "none"}, "notes_on_the_results": {"notes": ["If it's really a metal, free electrons largely hide the infrared lines.", "A separate calculation of its harmonic spectrum, by frozen waves, found no imaginary mode at its own wavevectors."]}, "run_times": {"this_property": ["r²SCAN relaxation in a fixed cell, 2 runs (8 atoms, 686 k-points, 1 step): 3 to 7 s each on 16 vCPUs (AMD EPYC).", "r²SCAN relaxation in a fixed cell (8 atoms, 686 k-points, 1 step): 9 s on 4 vCPUs (AMD EPYC).", "r²SCAN DFPT Γ-point phonons with their ground state, 3 runs (8 atoms, 686 k-points): 76 s to 2.8 min each on 16 vCPUs (AMD EPYC), summing to 5.3 min.", "Together these used 89 vCPU-minutes."]}}